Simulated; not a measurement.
{"material": "amorphous In₆₅Sn₂₅Ge₁₀ oxide", "family": "amorphous oxide semiconductors", "design": {"base": "In", "second": "Sn", "second_percent": 25, "third": "Ge", "third_percent": 10, "fourth": null, "fourth_percent": 0}, "nominal_atomic_percent": {"Ge": 3.74, "In": 24.3, "O": 62.62, "Sn": 9.35}, "method": "One cell of this glass, which learned potentials quenched from the melt and DFT then relaxed. One cell's values scatter about the glass's. Springs kept the hot anions from pairing. So fast a quench leaves more disorder than a real glass has, and the composition may really crystallise or unmix. VASP then calculated the cells in r²SCAN+rVV10 at one k-point, without spin. A cell counts as relaxed if no force is over 0.15 eV/Å. A learned potential proposes how the ions follow a strain or a field, and directions in which it slides are pinned. That can leave one cell's modulus a fifth too high. The moduli are Voigt's averages, an upper bound. Neighbours are counted within 1.32 times the cation's usual distance to its three nearest anions, and their means are over the cations. The mean bond length averages each kind of bond's median. The formation energy is from the elements' crystals and molecules, whose runs had their own cutoff and k-meshes, with no correction. The electrons' responses are plain r²SCAN's. ε∞ is from our DFT code, by perturbation theory on a 3×3×3 mesh, with the cells as VASP had relaxed them. The ions' part of κ is VASP's, with Born charges from a finite field at one k-point. The spectrum is VASP's, of independent electrons on a 3×3×3 mesh, with the empty bands raised by HSE06's shift. Tauc's line is fitted where α is 30,000 to 200,000 per cm, and no gap is given where it ends well below the cells' lowest transitions. The index is at 633 nm, from our DFT code's ε∞, with that spectrum's dispersion.", "check_against_measurements": {"summary": "Against measurements on dense films and bulk glasses of oxides and oxynitrides, this method's mean error, and its root-mean-square error in a change, were: density 1% low and 5% (45 cases); Young's modulus 18% low and 21% (29 cases); index 1% high and 3% (34 cases); dielectric constant κ 3% low and 37% (76 cases); Tauc gap 13% low and 23% (31 cases, and 1 with no value). Over amorphous materials of all sorts, they were 1% high and 2% for 50 bond lengths, and 1% high and 13% for 53 coordination numbers. No formation energy or thermal conductivity was compared. Those cases had ε∞ from VASP's finite field at one k-point, so the index and κ with our DFT code's ε∞ haven't been compared with measurements.", "properties": {"density": {"bar": "met", "least_change_taken_as_resolved": "12%"}, "Young's modulus": {"bar": "missed, with an error in a change of 21% (23% among films), against a bar of 11% and 64% for predicting no change", "least_change_taken_as_resolved": "26%"}, "refractive index": {"bar": "missed, with an error in a change of 4.1% among films, against a bar of 3.5% and 19% for predicting no change", "least_change_taken_as_resolved": "7%"}, "dielectric constant κ": {"bar": "missed, with an error in a change of 37% (45% among films), against a bar of 15% and 90% for predicting no change", "least_change_taken_as_resolved": "57%"}, "mean bond length": {"bar": "missed, with an error in a change of 2.7% among films, against a bar of 2% and 22% for predicting no change", "least_change_taken_as_resolved": "4%"}, "mean coordination number": {"bar": "missed, with an error in a change of 13% (15% among films), against a bar of 10% and 69% for predicting no change", "least_change_taken_as_resolved": "17%"}}}, "atoms_in_the_cell": {"Ge": 4, "In": 24, "O": 62, "Sn": 9}, "density_g_per_cm3": 6.549, "youngs_modulus_gpa": 119.899, "mean_coordination": 5.595, "mean_bond_length_angstrom": 2.101, "formation_energy_ev_per_atom": -1.783, "static_dielectric_constant": 14.473, "refractive_index": 2.125, "bulk_modulus_gpa": 115.271, "shear_modulus_gpa": 45.189, "electronic_dielectric_constant": 4.278, "hse06_gap_between_levels_at_gamma_ev": 2.442, "failures": [], "structure_from_the_learned_potential": {"cubic_cell_side_angstrom": 10.931, "positions_angstrom": {"Ge": [[8.505, 6.196, 7.973], [10.568, 3.074, 8.236], [1.448, 8.183, 6.067], [4.388, 4.635, 4.296]], "In": [[0.229, 4.276, 0.47], [9.237, 0.174, 9.453], [7.255, 1.926, 3.081], [4.873, 7.131, 5.851], [2.494, 3.054, 6.604], [7.912, 7.461, 3.864], [3.875, 10.369, 6.455], [0.412, 0.342, 6.924], [7.16, 4.52, 5.52], [10.617, 1.235, 1.515], [2.045, 0.196, 3.949], [7.919, 1.404, 6.372], [2.963, 9.526, 9.47], [6.117, 4.999, 1.695], [2.416, 3.118, 2.55], [7.608, 9.066, 7.075], [9.795, 10.041, 4.014], [3.202, 6.378, 1.986], [2.821, 6.054, 8.793], [2.662, 2.785, 9.909], [7.241, 10.008, 1.13], [5.727, 7.165, 9.935], [10.319, 2.886, 4.469], [5.817, 0.803, 9.386]], "O": [[5.421, 10.2, 10.833], [6.596, 8.762, 2.817], [9.457, 6.754, 9.39], [10.892, 10.92, 10.794], [10.346, 5.039, 4.409], [2.277, 0.923, 5.989], [9.49, 9.502, 8.136], [4.901, 6.536, 0.861], [1.474, 8.04, 10.231], [7.773, 6.194, 2.239], [1.6, 7.731, 2.214], [1.108, 6.845, 4.974], [2.067, 5.11, 7.072], [3.144, 8.333, 6.386], [3.884, 2.914, 8.145], [3.922, 10.175, 4.368], [9.634, 1.568, 7.848], [1.208, 2.245, 8.435], [4.851, 5.008, 6.147], [6.353, 2.783, 6.576], [10.183, 4.768, 7.979], [2.689, 10.056, 0.569], [0.818, 7.337, 7.522], [9.9, 0.758, 5.383], [6.672, 2.737, 9.383], [8.118, 9.311, 5.066], [4.067, 4.409, 2.35], [0.539, 10.367, 2.599], [1.479, 5.028, 2.345], [8.725, 0.264, 2.498], [6.853, 6.576, 5.325], [10.327, 5.988, 1.21], [7.55, 4.767, 7.642], [3.245, 1.219, 2.601], [8.316, 2.934, 4.699], [5.665, 9.135, 6.032], [4.142, 10.87, 8.376], [6.665, 0.813, 4.799], [0.776, 9.643, 5.359], [5.872, 0.324, 2.347], [6.683, 2.991, 1.414], [3.079, 3.491, 4.626], [7.306, 8.19, 10.922], [9.911, 3.136, 9.944], [7.836, 0.823, 10.774], [7.091, 7.367, 8.159], [1.94, 4.779, 10.171], [0.309, 3.262, 6.293], [1.405, 2.542, 0.728], [9.848, 7.984, 3.289], [1.207, 9.881, 8.261], [3.981, 7.804, 8.97], [0.761, 1.949, 3.346], [7.587, 5.138, 10.754], [4.046, 6.386, 4.02], [9.954, 8.548, 0.213], [9.355, 6.706, 6.517], [7.28, 0.061, 7.943], [4.254, 1.751, 10.698], [6.036, 4.129, 3.812], [9.488, 3.004, 1.517], [4.862, 5.367, 9.12]], "Sn": [[5.649, 3.912, 8.061], [4.218, 0.346, 1.149], [8.676, 6.811, 0.474], [0.833, 9.179, 0.957], [5.949, 10.056, 4.141], [0.173, 5.51, 6.326], [0.192, 6.434, 3.084], [8.042, 3.086, 10.875], [10.797, 8.314, 9.07]]}}, "structure_relaxed_by_dft": {"cubic_cell_side_angstrom": 10.899, "positions_angstrom": {"Ge": [[8.488, 6.169, 7.955], [10.528, 3.068, 8.203], [1.441, 8.163, 6.044], [4.376, 4.62, 4.286]], "In": [[0.234, 4.262, 0.466], [9.201, 0.174, 9.418], [7.208, 1.929, 3.086], [4.844, 7.11, 5.854], [2.494, 3.043, 6.582], [7.905, 7.43, 3.867], [3.872, 10.349, 6.424], [0.417, 0.355, 6.908], [7.152, 4.508, 5.507], [10.579, 1.227, 1.508], [2.046, 0.191, 3.931], [7.884, 1.392, 6.356], [2.966, 9.507, 9.44], [6.1, 4.995, 1.691], [2.413, 3.103, 2.539], [7.588, 9.032, 7.055], [9.772, 10.016, 4.007], [3.195, 6.367, 1.98], [2.812, 6.042, 8.773], [2.655, 2.762, 9.884], [7.238, 9.981, 1.126], [5.711, 7.159, 9.906], [10.284, 2.882, 4.434], [5.794, 0.804, 9.352]], "O": [[5.408, 10.146, 10.791], [6.586, 8.717, 2.8], [9.444, 6.74, 9.369], [10.868, 10.896, 10.746], [10.287, 5.031, 4.388], [2.28, 0.922, 5.965], [9.47, 9.477, 8.09], [4.898, 6.557, 0.868], [1.48, 7.999, 10.2], [7.764, 6.166, 2.238], [1.599, 7.713, 2.212], [1.113, 6.82, 4.948], [2.051, 5.091, 7.055], [3.134, 8.318, 6.381], [3.871, 2.899, 8.134], [3.907, 10.102, 4.33], [9.577, 1.574, 7.825], [1.199, 2.223, 8.406], [4.822, 4.99, 6.143], [6.321, 2.769, 6.558], [10.143, 4.769, 7.955], [2.686, 10.018, 0.577], [0.787, 7.318, 7.488], [9.871, 0.76, 5.371], [6.661, 2.73, 9.357], [8.09, 9.291, 5.048], [4.061, 4.402, 2.33], [0.538, 10.337, 2.59], [1.475, 5.005, 2.341], [8.697, 0.271, 2.496], [6.809, 6.554, 5.303], [10.309, 5.979, 1.2], [7.528, 4.744, 7.623], [3.259, 1.219, 2.604], [8.288, 2.917, 4.697], [5.65, 9.106, 6.03], [4.129, 10.852, 8.345], [6.606, 0.809, 4.801], [0.765, 9.622, 5.338], [5.866, 0.316, 2.336], [6.651, 2.984, 1.409], [3.067, 3.472, 4.609], [7.292, 8.175, 10.885], [9.88, 3.131, 9.919], [7.823, 0.832, 10.76], [7.073, 7.342, 8.146], [1.931, 4.757, 10.137], [0.291, 3.253, 6.275], [1.4, 2.513, 0.723], [9.827, 7.969, 3.267], [1.212, 9.853, 8.233], [3.977, 7.791, 8.921], [0.766, 1.938, 3.336], [7.573, 5.127, 10.714], [4.032, 6.377, 4.012], [9.921, 8.54, 0.221], [9.308, 6.684, 6.472], [7.256, 0.051, 7.937], [4.25, 1.74, 10.677], [6.022, 4.093, 3.804], [9.464, 3.012, 1.535], [4.848, 5.353, 9.113]], "Sn": [[5.63, 3.902, 8.043], [4.215, 0.329, 1.15], [8.657, 6.796, 0.472], [0.834, 9.149, 0.957], [5.937, 10.009, 4.125], [0.166, 5.498, 6.298], [0.193, 6.415, 3.072], [8.018, 3.078, 10.852], [10.771, 8.302, 9.045]]}}, "run_times": ["r²SCAN response to a field in our DFT code, 4 runs (99 atoms): 27 to 32 s each on one H100."]}